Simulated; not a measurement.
{"formula": "KZn4P3", "space_group": "R-3m", "property": "point defect", "of": {"defect": "interstitial H"}, "method": {"name": "HSE06 supercell at one k-point, with the atoms held where r²SCAN left them after a search in PBEsol, and corrected for its size", "program": "VASP 6.6.1, with our DFT code for the band gap and the permittivities, and pydefect 0.10.1 for the correction", "known_error": "Hydrogen's levels were 0.09 eV from measured ones on average in eight semiconductors."}, "notes": ["Charges from +1 to −1 were calculated, in a supercell of 56 atoms whose images lie 10.6 Å apart. There, at one mean-value k-point, away from Γ, VASP relaxed 13 defect structures with PBEsol, and then, with r²SCAN, the best at each charge that the defect held. A relaxation stops, often at its first step in the second functional, once it is predicted to gain under 4 meV more in the first or 8 meV in the second, and that gain is counted. One that runs out of steps may have up to 50 meV left. The size correction (after Kumagai and Oba) uses a static permittivity of 18 to 29 by axis.", "Only its likeliest places were calculated, so a lower one may have been missed. Only the nearest neighbours are listed, so longer bonds may be left out."], "caution": "The crystal's structure or ground state is in some doubt; see the notes after the results.", "values": {"host_band_gap_eV": 1.2, "stable_charges": [1, -1], "transition_levels": [{"charges": "+1/-1", "above_valence_band_eV": 0.87, "below_conduction_band_eV": 0.33}]}, "structure": {"cell": {"a": 4.015, "c": 34.23}, "sites": [["K", "3a", 0, 0, 0], ["Zn", "6c", 0, 0, 0.1964], ["Zn", "6c", 0, 0, 0.4134], ["P", "3b", 0, 0, 0.5], ["P", "6c", 0, 0, 0.265]], "relaxed_in": "r²SCAN", "starting_structure": "a measured one from the Crystallography Open Database"}, "ground_state": {"method": "r²SCAN", "program": "our DFT code", "energy_above_hull_meV_per_atom": 0, "magnetic_order": "none"}, "notes_on_the_results": {"notes": ["VASP then ran HSE06 on two of the defect's structures and on the perfect cell, with the atoms held. Those are the states that were stable in r²SCAN or might become so, and the hybrid hasn't tested any other charge. The valence-band top is the perfect cell's highest level, moved by r²SCAN's step from its k-point to the true top, and the gap of 1.2 eV is HSE06's by our DFT code.", "As the Fermi level rises through the gap, the defect's charge goes from +1 to −1. (+1/−1) lies 0.87 eV above the valence-band top and 0.33 eV below the conduction-band bottom. It takes more than one electron at once (negative U), and there the charge 0 lies 0.32 eV higher by a hydrogen-like estimate.", "Counting from the valence-band top, the study from r²SCAN's energies, in the same gap, has (+1/−1) at 0.75 eV.", "At a charge of +1, it has 1 P at 1.44 Å, and one Zn atom has moved 0.7 Å away from it. At a charge of −1, it has 2 Zn at 1.67 Å.", "The remaining notes are on the crystal's structure and ground state.", "Learned potentials relaxed some other structures of this formula and put them higher, and DFT didn't calculate them, so one may still be lower.", "At its size, the gap in r²SCAN is typically 20 to 40% too narrow, by our tests, and can be under half the real one."]}, "run_times": {"this_property": ["Our DFT code, r²SCAN single point (8 atoms, 100 k-points): 7 s on 4 vCPUs (Intel Xeon).", "Our DFT code, HSE06 single point with band energies (8 atoms, 98 k-points, bands at 1 k-point): 18 s on 16 vCPUs (AMD EPYC).", "Our DFT code, r²SCAN single point with band energies (8 atoms, 98 k-points, bands at 4 k-points): 7 s on 4 vCPUs (Intel Xeon).", "Our DFT code, r²SCAN DFPT Γ-point phonons, permittivity and Born charges with their ground state (8 atoms, 169 k-points, 512-point k-mesh for the density and further k-points of its own for the field's response): 2.1 min on 16 vCPUs (Intel Xeon).", "pydefect, finite-size charge corrections, 15 runs: 2 to 3 s each on 4 vCPUs, summing to 34 s.", "Its runs, timed or not, include those on the perfect crystal, and the semilocal search for the defect's structures."]}}